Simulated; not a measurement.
{"formula": "Rb2AgBr2Cl2", "space_group": "Pmm2", "property": "band gap", "method": {"name": "HSE06, without phonons or spin–orbit coupling", "program": "dft", "known_error": "We have no test on such magnets, and in our tests on 44 magnetic insulators of 3d metals HSE06 missed the measured gap by 0.7 eV on average."}, "notes": ["Whether the gap is direct is judged in the zone of the magnetic cell, which is twice as large as the crystal's primitive cell and folds its bands.", "The remaining notes are on the crystal's structure and ground state.", "r²SCAN+rVV10 can choose the wrong magnetic order, or give one to a crystal that really has none."], "values": {"band_gap_eV": 1.43, "gap_type": "indirect", "least_direct_gap_eV": 1.48, "sizes_of_the_largest_moments_within_atomic_spheres_μB": {"Ag": 0.34, "Br": 0.14, "Cl": 0.11}}, "structure": {"cell": {"a": 4.252, "b": 7.535, "c": 7.539}, "sites": [["Rb", "1a", 0, 0, 0], ["Rb", "1b", 0, 0.5, 0.4571], ["Ag", "1c", 0.5, 0, 0.4834], ["Br", "2h", 0.5, 0.2415, 0.7228], ["Cl", "2h", 0.5, 0.2301, 0.2513]], "relaxed_in": "r²SCAN+rVV10", "starting_structure": "a calculated one from the Open Quantum Materials Database"}, "ground_state": {"method": "r²SCAN+rVV10", "program": "dft", "energy_above_hull_meV_per_atom": 50, "band_gap_eV": 0.56, "magnetic_order": "antiferromagnetic"}, "run_times": {"this_property": ["HSE06 single point with band energies (14 atoms, 3×3×3 k-mesh, bands at 5 k-points, spin-polarised): 78 s on 16 vCPUs (Intel Xeon)."]}}